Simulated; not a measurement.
{"series": "A free film of polar orthorhombic (Pca2₁) HfO2 with (001) faces, 6 layers of cations thick, at -3% biaxial strain", "what_changes": "what cancels the polarisation's bound charge", "about": "These values are gathered from the members' own records, and the series may have further members that aren't given here. A pair of members is compared in the methods that have both. The methods disagree on it if two put it in opposite orders, each by more than any stated margin, and it's otherwise too close to tell if one is within that margin. Signs are counted likewise. A percentage is null where the mean size is within the margin. Agreement between methods doesn't show that they're right.", "quantities": [{"quantity": "the film's gap, in eV", "methods_and_checks": [{"for": ["nothing"], "about": "Single points, in VASP unless another code is named, on r²SCAN+rVV10 structures that the learned potential PET-MAD searched, at 0 K with static nuclei. One-shot HSE06 is HSE06's energy and levels on r²SCAN+rVV10's orbitals, without self-consistency. The crystals' ionisation energies in HSE06, one-shot or self-consistent, against 9 from photoemission on oxides and GaN: 7% off on average (our mark is 10%), and 3 are too large in size; the changes between them are 71% off (mark 50%), and 24 of 27 go the right way. This missed our marks. A search with twice the effort, from another seed, found a lower form, by over 0.02 J/m², in 0 of 40 bare films that keep their phase. The largest gain was 0.00 J/m², or 0% of their mean surface energy. The records give the forms so found, but a film with no such start may have missed as much. One-shot gaps are wider than self-consistent ones by 10% in TiO2, 32% in CeO2, and within 5% of them in our other compounds that had both."}, {"for": ["1 × (OH⁻ added on the polarisation's positive face and H⁺ added on its negative one)"], "about": "Single points, in VASP unless another code is named, on r²SCAN+rVV10 structures that the learned potential PET-MAD searched, at 0 K with static nuclei. One-shot HSE06 is HSE06's energy and levels on r²SCAN+rVV10's orbitals, without self-consistency. The crystals' ionisation energies in HSE06, one-shot or self-consistent, against 9 from photoemission on oxides and GaN: 7% off on average (our mark is 10%), and 3 are too large in size; the changes between them are 71% off (mark 50%), and 24 of 27 go the right way. This missed our marks. A search with twice the effort, from another seed, found a lower form, by over 0.02 J/m², in 3 of 34 films with an ending or moved ions that keep their phase. The largest gain was 0.09 J/m², or 8% of their mean surface energy. The records give the forms so found, but a film with no such start may have missed as much. With hydrogen on the faces, the levels depend on which of several nearly tied arrangements is lowest. In 33 of our first 94 watered films with several forms, those within 0.1 eV of each other differed by over 0.5 eV in the vacuum's step, and by up to 1.9 eV, or 30% of an ionisation energy. One-shot gaps are wider than self-consistent ones by 10% in TiO2, 32% in CeO2, and within 5% of them in our other compounds that had both."}], "members": [{"member": "nothing", "note": "It has left its phase, as it was cut.", "r²SCAN+rVV10": 4.35, "one-shot HSE06": 5.58, "HSE06": 5.46}, {"member": "1 × (OH⁻ added on the polarisation's positive face and H⁺ added on its negative one)", "r²SCAN+rVV10": 3.39, "one-shot HSE06": 4.62, "HSE06": 4.59}], "agreement": {"margin": 0.05, "all methods": {"on_each_member's_sign": {"agree": 2, "disagree": 0}, "on_each_pair's_order": {"agree": 1, "disagree": 0}}, "one-shot HSE06 against r²SCAN+rVV10": {"on_each_member's_sign": {"agree": 2, "disagree": 0}, "on_each_pair's_order": {"agree": 1, "disagree": 0}, "mean_difference": 1.23, "mean_absolute_difference_as_percent_of_the_mean_size": 31.8, "mean_absolute_difference_in_changes_between_members_as_percent_of_their_mean_size": 0.0}, "HSE06 against r²SCAN+rVV10": {"on_each_member's_sign": {"agree": 2, "disagree": 0}, "on_each_pair's_order": {"agree": 1, "disagree": 0}, "mean_difference": 1.16, "mean_absolute_difference_as_percent_of_the_mean_size": 29.8, "mean_absolute_difference_in_changes_between_members_as_percent_of_their_mean_size": 9.4}}}, {"quantity": "the vacuum's level beside the polarisation's negative face, over that beside its positive one, in eV", "methods_and_checks": [{"for": ["nothing"], "about": "Single points, in VASP unless another code is named, on r²SCAN+rVV10 structures that the learned potential PET-MAD searched, at 0 K with static nuclei. One-shot HSE06 is HSE06's energy and levels on r²SCAN+rVV10's orbitals, without self-consistency. It hasn't been checked against measurements. A search with twice the effort, from another seed, found a lower form, by over 0.02 J/m², in 0 of 40 bare films that keep their phase. The largest gain was 0.00 J/m², or 0% of their mean surface energy. The records give the forms so found, but a film with no such start may have missed as much."}, {"for": ["1 × (OH⁻ added on the polarisation's positive face and H⁺ added on its negative one)"], "about": "Single points, in VASP unless another code is named, on r²SCAN+rVV10 structures that the learned potential PET-MAD searched, at 0 K with static nuclei. One-shot HSE06 is HSE06's energy and levels on r²SCAN+rVV10's orbitals, without self-consistency. It hasn't been checked against measurements. A search with twice the effort, from another seed, found a lower form, by over 0.02 J/m², in 3 of 34 films with an ending or moved ions that keep their phase. The largest gain was 0.09 J/m², or 8% of their mean surface energy. The records give the forms so found, but a film with no such start may have missed as much. With hydrogen on the faces, the levels depend on which of several nearly tied arrangements is lowest. In 33 of our first 94 watered films with several forms, those within 0.1 eV of each other differed by over 0.5 eV in the vacuum's step, and by up to 1.9 eV, or 30% of an ionisation energy."}], "members": [{"member": "nothing", "note": "It has left its phase, as it was cut.", "r²SCAN+rVV10": 0.01, "r²SCAN": 0.01, "PBEsol": 0.01, "LDA": 0.01}, {"member": "1 × (OH⁻ added on the polarisation's positive face and H⁺ added on its negative one)", "r²SCAN+rVV10": 0.6, "r²SCAN": 0.6, "PBEsol": 0.57, "LDA": 0.58}], "agreement": {"margin": 0.05, "all methods": {"on_each_member's_sign": {"agree": 1, "disagree": 0, "too_close_to_tell": 1}, "on_each_pair's_order": {"agree": 1, "disagree": 0}}, "r²SCAN against r²SCAN+rVV10": {"on_each_member's_sign": {"agree": 1, "disagree": 0, "too_close_to_tell": 1}, "on_each_pair's_order": {"agree": 1, "disagree": 0}, "mean_difference": 0.0, "mean_absolute_difference_as_percent_of_the_mean_size": 0.0, "mean_absolute_difference_in_changes_between_members_as_percent_of_their_mean_size": 0.0}, "PBEsol against r²SCAN+rVV10": {"on_each_member's_sign": {"agree": 1, "disagree": 0, "too_close_to_tell": 1}, "on_each_pair's_order": {"agree": 1, "disagree": 0}, "mean_difference": -0.015, "mean_absolute_difference_as_percent_of_the_mean_size": 4.9, "mean_absolute_difference_in_changes_between_members_as_percent_of_their_mean_size": 5.1}, "LDA against r²SCAN+rVV10": {"on_each_member's_sign": {"agree": 1, "disagree": 0, "too_close_to_tell": 1}, "on_each_pair's_order": {"agree": 1, "disagree": 0}, "mean_difference": -0.01, "mean_absolute_difference_as_percent_of_the_mean_size": 3.3, "mean_absolute_difference_in_changes_between_members_as_percent_of_their_mean_size": 3.4}}}]}